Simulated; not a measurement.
{"formula": "Co2In2Ga", "space_group": "Immm", "property": "plasma frequency and Fermi velocity", "method": {"name": "r²SCAN", "program": "The DFT code and BoltzTraP2 26.3.1", "known_error": "In our tests on 28 metals, its plasma frequencies missed the measured ones by 13% in the median and were mostly too high, most of all in the magnets Fe and FeSn, at 1.7 and 2.6 times the measured."}, "notes": ["BoltzTraP2 interpolated the bands from 1024 irreducible k-points. The sums over the Fermi surface are at 300 K, without spin–orbit coupling. The plasma frequency is Drude's, unscreened. All electrons are taken to have one mean free path λ, which isn't calculated. Correlations that make electrons heavier are left out.", "These are the figures of the magnetic order that is given, and can change much with that order.", "The remaining notes are on the crystal's structure and ground state.", "r²SCAN puts the magnetic metals Cr, Fe and Co too low in energy beside many of their compounds, so one that has been made can seem unstable, most of all where that element is among its competing phases.", "r²SCAN can give a metal moments that are too large, or that the real one lacks, and can choose the wrong order."], "structure": {"cell": {"a": 3.977, "b": 5.003, "c": 8.108}, "sites": [["Co", "4g", 0, 0.2627, 0], ["In", "4i", 0, 0, 0.3025], ["Ga", "2b", 0, 0.5, 0.5]], "relaxed_in": "r²SCAN", "starting_structure": "a calculated one from the Alexandria database"}, "values": {"plasma_frequency_eV": 5.5, "rms_fermi_velocity_1e5_m_per_s": 7.45, "resistivity_times_mean_free_path_1e-16_ohm_m2": 14.1, "lowest_plasma_frequency_eV": 4.54, "highest_plasma_frequency_eV": 6.75, "resistivity_times_mean_free_path_along_best_axis_1e-16_ohm_m2": 9.2, "resistivity_times_mean_free_path_along_worst_axis_1e-16_ohm_m2": 20.0, "spin_polarisation_of_current_percent": 65}, "ground_state": {"method": "r²SCAN", "program": "dft", "energy_above_hull_meV_per_atom": 69, "magnetic_order": "ferromagnetic"}, "notes_on_the_results": {"notes": ["The plasma frequency is 6.75 eV along a, 4.96 along c and 4.54 along b, with a root mean square of 5.50.", "The resistivity times λ is 9.20 × 10⁻¹⁶ Ω m² along a, 18.7 along c and 20.0 along b, with a harmonic mean of 14.1.", "The mean plasma frequency is 4.99 eV for the majority spin and 2.31 eV for the minority spin, which add in squares. In these sums the two spins have 0.17 and 0.17 states per eV and atom, with root-mean-square velocities of 9.62 and 4.39 × 10⁵ m/s. With one relaxation time, the current's spin polarisation is 65%, in favour of the majority spin."]}, "run_times": {"this_property": ["r²SCAN single point with band energies, 5 runs (5 atoms, 2,048 k-points, spin-polarised): from 17 s (bands at 152 k-points) to 22 s (bands at 1,024 k-points) on 16 vCPUs (AMD EPYC), summing to 96 s.", "BoltzTraP2, band interpolation and Boltzmann transport, 3 runs (5 atoms, 7 bands): from 20 s (408 irreducible k-points) to 21 s (152 irreducible k-points) on 4 vCPUs (AMD EPYC), summing to 61 s.", "Together these used 30 vCPU-minutes."]}}